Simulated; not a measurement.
{"formula": "K2NpTa3O12", "space_group": "R-3m", "property": "Mössbauer parameters", "of": {"nucleus": "237Np"}, "method": {"name": "r²SCAN", "program": "dft", "known_error": "In our tests its isomer shifts missed 6 measured ones by 6 mm/s on average, of a range of 92."}, "notes": ["The parameters are for atoms at rest. They are calculated with harder PAW data than usual. Velocities are for the γ ray of 59.54 keV. The coupling is eQVzz, for the ground level's tabulated quadrupole moment Q of +3886 mb (Stone, IAEA, INDC(NDS)-0833, 2021).", "The isomer shift is against NpAl₂, from the density at the nucleus by a straight line that is fitted to the measured shifts of 6 sites. So few sites, of which only one is in a metal, make the known error itself unsure. The one of Np(VI) was missed by 16 mm/s when it was left out of the fit. We haven't compared this nucleus's calculated couplings with measured ones.", "Spin–orbit coupling is left out, which can move the gradients at and beside Np and Ta. In our tests it moved some heavy elements' by next to nothing, and Bi's in Bi₂Se₃ by over half.", "The remaining notes are on the crystal's structure and ground state.", "Where empty 5f levels set the gap, that in r²SCAN can be far narrower than a hybrid functional's, and we haven't tested it against measurement.", "With spin–orbit coupling a gap in r²SCAN is usually too narrow, so it needn't be nearer the real one than the gap without."], "structure": {"cell": {"a": 7.374, "c": 18.789}, "sites": [["K", "6c", 0, 0, 0.4035], ["Np", "3a", 0, 0, 0], ["Ta", "9d", 0.5, 0, 0.5], ["O", "18h", 0.1265, 0.8735, 0.1852], ["O", "18h", 0.1273, 0.8727, 0.9375]], "relaxed_in": "r²SCAN", "starting_structure": "a calculated one from the Alexandria database"}, "values": {"sites": {"Np": {"isomer_shift_mm_per_s": -83, "quadrupole_coupling_mm_per_s": 0.81, "Vzz_1e21_V_per_m2": 0.41, "asymmetry": 0, "Vzz_axis": "along c"}}}, "ground_state": {"method": "r²SCAN", "program": "dft", "energy_above_hull_meV_per_atom": 76, "magnetic_order": "none"}, "run_times": {"this_property": ["r²SCAN single point with electric field gradients (18 atoms, 5×5×5 k-mesh, 800 eV cutoff): 68 s on 4 vCPUs (Intel Xeon)."]}}